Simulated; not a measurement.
{"formula": "Ti5Ge4", "space_group": "Pnma", "property": "relaxed structure and formation energy", "method": {"name": "r²SCAN", "program": "dft", "known_error": "On alloys and other crystals with few anions or none in our tests, it missed measured formation enthalpies by 0.05 eV per atom and volumes by 1.5% on average. Its competing phases and elements may have used one too. Put on one zero, their energies agreed within 0.13 meV per atom in nine of ten, but about one magnetic run in fifty ended in another state."}, "notes": ["A learned potential took the relaxation's first steps, and DFT finished it. No distortion of lower symmetry was looked for, except any that an order of spins or orbitals brings, so the crystal may be unstable against one.", "The hull is built from a list of measured and predicted phases of these elements, in the same method. Most of those were relaxed by a learned potential and then loosely by DFT, which in a few left the potential's cell as it was.", "In our tests the cohesive energies of 22 transition metals missed by 0.4 eV per atom on average, and a compound carries its elements' errors in proportion.", "The states at the Fermi level are averaged over about 0.1 eV.", "A label such as Ti1 counts that element's sites, in the structure's order.", "The formation energy is relative to ω-Ti (lower in r²SCAN than its usual form) and diamond Ge."], "values": {"formation_energy_eV_per_atom": -0.737, "energy_above_hull_meV_per_atom": 0, "cohesive_energy_eV_per_atom": 5.06, "band_gap_eV": 0.0, "states_at_fermi_level_per_eV_per_atom": 0.52, "unenhanced_sommerfeld_coefficient_mJ_per_K2_per_mol_of_atoms": 1.22, "density_g_per_cm3": 6.12, "volume_Å3_per_atom": 15.97, "magnetic_order": "none", "dimensions_of_bonding": 3, "is_polar": false, "nearest_neighbours_Å": {"Ti–Ge": 2.52, "Ge–Ge": 2.53}, "neighbours": {"Ti1": "6 Ge at 2.56 to 2.74 Å and 8 Ti at 2.89 to 3.25 Å", "Ti2": "7 Ge at 2.65 to 2.92 Å and 8 Ti at 3.13 to 3.49 Å", "Ti3": "6 Ge at 2.52 to 2.68 Å and 5 Ti at 2.89 to 3.26 Å", "Ge1": "1 Ge at 2.53 Å and 8 Ti at 2.55 to 2.80 Å", "Ge2": "1 Ge at 2.53 Å and 8 Ti at 2.56 to 2.85 Å", "Ge3": "8 Ti at 2.52 to 2.92 Å and 1 Ge at 2.81 Å"}, "lowest_mixture_of_other_formulas": [{"formula": "Ti6Ge5", "space_group": "Ibam", "share_of_atoms": 0.764, "formation_energy_eV_per_atom": -0.708, "structure_is_from": "the Materials Project"}, {"formula": "Ti10Ge7", "space_group": "P-31m", "share_of_atoms": 0.236, "formation_energy_eV_per_atom": -0.738, "structure_is_by_analogy": true}], "energy_above_that_mixture_meV_per_atom": -22}, "structure": {"cell": {"a": 6.651, "b": 12.793, "c": 6.757}, "sites": [["Ti", "4c", 0.1746, 0.25, 0.0033], ["Ti", "8d", 0.0142, 0.094, 0.6783], ["Ti", "8d", 0.1484, 0.6256, 0.8338], ["Ge", "4c", 0.0476, 0.25, 0.3887], ["Ge", "4c", 0.3182, 0.25, 0.6511], ["Ge", "8d", 0.1936, 0.0396, 0.037]], "relaxed_in": "r²SCAN", "before_relaxation": {"source": "a calculated one from the Materials Project", "space_group": "Pnma", "cell": {"a": 6.654, "b": 12.793, "c": 6.758}, "sites": [["Ti", "4c", 0.1736, 0.25, 0.0034], ["Ti", "8d", 0.0142, 0.0938, 0.6781], ["Ti", "8d", 0.1492, 0.6257, 0.834], ["Ge", "4c", 0.0467, 0.25, 0.3891], ["Ge", "4c", 0.3177, 0.25, 0.6516], ["Ge", "8d", 0.193, 0.0397, 0.0371]]}}, "notes_on_the_results": {"notes": ["Another structure of this formula, one built by analogy with a form of Ti₅Si₄, in space group P4_12_12, lies 3 meV per atom above the crystal, which counts as a tie, and has nearly the same volume.", "The relaxed crystal is itself among the listed phases, one from the Materials Project, and the Materials Project or the COD lists a sample in its space group.", "No lower state came from starting with parallel or opposed spins."]}, "run_times": {"relaxation_and_ground_state": ["The learned potential PET-MAD, first guess at the structure, which DFT may not use (36 atoms): 10 s on 4 vCPUs (Intel Xeon).", "r²SCAN single point, 11 runs (36 atoms): from 41 s (64 k-points, light settings) to 5.2 min (64 k-points, spin-polarised, light settings) on 4 vCPUs, summing to 29 min.", "r²SCAN single point, 3 runs: from 23 s (36 atoms, 180 k-points) to 3.1 min (72 atoms, 32 k-points, spin-polarised, light settings) on 16 vCPUs, summing to 4.1 min.", "r²SCAN relaxation (36 atoms, 64 k-points, 5 steps): 45 s on 16 vCPUs (AMD EPYC).", "r²SCAN single point with band energies (36 atoms, 72 k-points, bands at 107 k-points): 56 s on 16 vCPUs (Intel Xeon 6975P-C).", "Together these used 3.5 vCPU-hours."]}}